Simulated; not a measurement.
{"title": "The residual resistivity of RhAl (CsCl type) with Cu on sites of Al, 6.1 for each 100 of all its sites, which is 12% of its Al sites", "composition, at.%": {"Rh": 50.0, "Al": 43.9, "Cu": 6.1}, "the perfect crystal": "RhAl (CsCl type), Pm-3m (221)", "series": ["The residual resistivity of RhAl (CsCl type) with Cu on sites of Al", "The residual resistivity of RhAl (CsCl type) with defects, about 6 for each 100 of all the crystal's sites", "The residual resistivity of aluminides with Cu on sites of Al, about 6 for each 100 of all the crystal's sites"], "method": "The Kubo–Greenwood formula, summed by our own script on the levels and velocities of plane-wave PAW DFT in VASP 6.6.1, in r²SCAN, PBEsol and LDA, all on structures that PBEsol relaxed at 400 eV on 2×2×2 k-points. Each method has one self-consistent run on each cell, on 8 other inequivalent k-points, at 400 eV, with a Gaussian smearing of 0.1 eV and the PBE PAW datasets Al, Cu and Rh. The runs have no spin, and no moments were tried. A periodic cell conducts perfectly by itself, so each one's conductivity, as a mean over directions, was summed with an added scattering rate η of 0.1 to 0.5 eV (a Lorentzian's half width), and fitted to 1/(ρ + aη) + cη. The result is the cells' mean ρ, and the extrapolation is our own. The atoms are at rest, so it leaves out phonons, as well as grain boundaries, surfaces, spin–orbit coupling and localisation beyond the cell.", "structures found by": "Three supercells of different shapes each had 106 Rh and 106 Al sites. In each, 13 random Al atoms were replaced by Cu. Each cell was shaken and relaxed on the learned potential PET-MAD, and PBEsol then relaxed its atoms and its cell. The disorder is frozen in, and wasn't annealed. We didn't calculate whether the crystal would hold so much, or would hold it in this form, so a real film may instead have other defects, clusters or a second phase.", "our tests": "We compared about 680 of our results with about 3 defects for each 100 sites, in PBEsol, with the dilute limit by another method and program, which they needn't match exactly. In hosts with ample carriers, about 530 defects with no spin gave a median of 0.99 times that limit, with four fifths between 0.78 and 1.22 times, and all between 0.3 and 2.5. Another 70 weak scatterers, whose limit is under 5 µΩ·cm, gave 0.8 to 2.3 times, and 34 that were run with spin 0.2 to 1.9. In semimetals and other hosts with few carriers, 46 gave 0.1 to 3.3 times. That leaves out the cases that we call unresolved and ten whose guests lay in another place, and no larger amount was compared. The functionals share these errors, so their spread is no bound on them.", "lab check": "This method narrowly passed its lab check on crystals. r²SCAN (or PBEsol, for three with moments) was off by a factor of 1.32 on average, where our limit for passing is 1.35, against the measured residual resistivities of 21 crystals with 2 to 26% of vacancies or solutes. It gave 0.6 to 1.3 times the measured value, but 3.5 times for one nitride whose perfect crystal is unstable. It put in the right order all ten pairs that differ only in amount, and whose measured values differ by over 20%. None had interstitials or exchanged atoms, and none was of NiAl, TiN, Ru, Mo, Rh or Ir.", "doubts": ["Some of these results are doubtful; see the notes after them."], "results": {"r²SCAN": {"the residual resistivity, in µΩ·cm": 35.0, "the same from each cell alone, µΩ·cm": [28.0, 39.6, 37.3], "the same from η of 0.2 to 0.6 eV, µΩ·cm": 45.0, "the same for the perfect crystal, which should give zero, µΩ·cm": 0.7, "states at the Fermi level, per eV and atom": 0.21, "the perfect crystal's states there": 0.23}, "PBEsol": {"the residual resistivity, in µΩ·cm": 34.2, "the same from each cell alone, µΩ·cm": [29.2, 36.0, 37.5], "the same from η of 0.2 to 0.6 eV, µΩ·cm": 44.4, "the same for the perfect crystal, which should give zero, µΩ·cm": 0.7, "states at the Fermi level, per eV and atom": 0.21, "the perfect crystal's states there": 0.25}, "LDA": {"the residual resistivity, in µΩ·cm": 32.8, "the same from each cell alone, µΩ·cm": [28.1, 34.0, 36.3], "the same from η of 0.2 to 0.6 eV, µΩ·cm": 42.6, "the same for the perfect crystal, which should give zero, µΩ·cm": 0.7, "states at the Fermi level, per eV and atom": 0.21, "the perfect crystal's states there": 0.25}}, "the methods' range, as % of their mean": 6, "the resistivity over the number of defects for each 100 of all the sites, µΩ·cm": {"r²SCAN": 5.7, "PBEsol": 5.6, "LDA": 5.3}, "the relaxed cells, in PBEsol": {"density, g/cm³": 8.55, "the perfect crystal's density, g/cm³": 8.22, "swelling over the perfect crystal with as many sites, % by volume (unsure by 0.5 points or more)": -0.5, "the largest principal strain of any cell against the perfect crystal, at equal volumes, % (unsure by up to 2 points)": 0.1, "rms move of the atoms from their sites, Å": 0.03, "shortest and typical distance from an atom of the first element to the nearest of the second, Å": {"Cu–Cu": [2.9, 3.35], "Cu–Al": [2.9, 2.92], "Cu–Rh": [2.55, 2.57], "Al–Al": [2.92, 2.96], "Al–Rh": [2.5, 2.53], "Rh–Rh": [2.93, 2.94]}}, "the first cell": {"vectors, Å": [[-0.002, -11.871, 5.934], [2.96, -5.931, -11.86], [14.825, 2.971, 2.969]], "atoms, Å": [["Al", 4.45, -10.43, -7.42], ["Al", 4.41, -16.35, -4.45], ["Al", 4.49, -13.36, -4.49], ["Al", 4.45, -13.36, -1.47], ["Al", 4.45, -10.39, -4.45], ["Al", 4.46, -10.4, -1.47], ["Al", 4.41, -10.35, 1.5], ["Al", 4.45, -10.4, 4.45], ["Al", 4.46, -7.41, -7.46], ["Al", 4.45, -7.42, -4.45], ["Al", 4.45, -7.42, -1.43], ["Al", 4.44, -7.42, 4.44], ["Al", 4.46, -4.43, -7.41], ["Al", 4.49, -4.44, -4.44], ["Al", 4.45, -4.45, -1.43], ["Al", 7.4, -10.39, -7.46], ["Al", 4.49, -13.35, 1.49], ["Al", 4.45, -1.48, -1.49], ["Al", 4.41, -1.51, 1.48], ["Al", 7.4, -16.27, -4.46], ["Al", 7.41, -13.35, -1.47], ["Al", 7.41, -10.43, -4.46], ["Al", 7.44, -10.39, -1.47], ["Al", 7.41, -10.43, 1.5], ["Al", 7.44, -10.33, 4.45], ["Al", 7.41, -7.41, -7.41], ["Al", 7.41, -7.38, -4.44], ["Al", 7.4, -7.42, -1.47], ["Al", 7.38, -7.43, 1.53], ["Al", 10.32, -13.35, -4.49], ["Al", 7.4, -4.44, -7.38], ["Al", 7.4, -4.45, -1.51], ["Al", 7.37, -4.45, 1.48], ["Al", 7.39, -4.49, 4.45], ["Al", 7.44, -1.48, -1.51], ["Al", 7.41, -1.47, 1.48], ["Al", 10.36, -7.41, -7.41], ["Al", 7.41, -10.38, 7.41], ["Al", 10.36, -13.32, -1.47], ["Al", 10.36, -10.4, -4.41], ["Al", 10.36, -10.38, 1.5], ["Al", 10.36, -7.42, -4.44], ["Al", 10.36, -7.45, -1.48], ["Al", 10.37, -7.42, 1.49], ["Al", 10.33, -7.45, 4.45], ["Al", 13.33, -13.34, -4.44], ["Al", 10.35, -4.43, -7.41], ["Al", 10.32, -4.44, -4.44], ["Al", 10.36, -4.41, -1.48], ["Al", 10.37, -4.45, 1.49], ["Al", 10.37, -4.46, 4.45], ["Al", 10.32, -1.47, -4.39], ["Al", 10.37, -1.47, 1.45], ["Al", 13.33, -7.41, -7.41], ["Al", 10.37, 1.5, 1.45], ["Al", 13.37, -13.34, -1.47], ["Al", 13.33, -10.4, -4.44], ["Al", 13.29, -10.39, -1.48], ["Al", 13.33, -10.39, 1.5], ["Al", 13.3, -10.38, 4.46], ["Al", 13.33, -7.42, -4.44], ["Al", 13.34, -7.42, -1.48], ["Al", 13.34, -7.43, 1.49], ["Al", 13.38, -7.42, 4.46], ["Al", 13.35, -7.42, 7.45], ["Al", 13.33, -4.43, -7.41], ["Al", 13.33, -4.43, -4.44], ["Al", 13.34, -4.44, -1.48], ["Al", 13.34, -4.45, 1.49], ["Al", 13.35, -4.45, 4.45], ["Al", 16.35, -10.39, -4.45], ["Al", 13.32, -1.47, -4.44], ["Al", 13.29, -1.47, -1.48], ["Al", 13.34, -1.47, 1.49], ["Al", 13.35, -1.48, 4.46], ["Al", 13.34, 1.49, 1.48], ["Al", 16.35, -4.4, -7.41], ["Al", 16.31, -10.42, -1.48], ["Al", 16.31, -10.39, 1.49], ["Al", 1.48, -13.32, 1.49], ["Al", 16.32, -7.42, -4.45], ["Al", 16.31, -7.42, -1.48], ["Al", 1.49, -10.39, -1.44], ["Al", 1.49, -10.35, 4.41], ["Al", 16.31, -4.44, -4.45], ["Al", 16.31, -4.45, -1.48], ["Al", 1.49, -7.42, -1.47], ["Al", 1.53, -7.46, 1.52], ["Al", 16.31, -1.47, -4.49], ["Al", 1.49, -4.45, -4.45], ["Al", 1.49, -4.45, -1.47], ["Al", 1.53, -4.42, 1.49], ["Al", 1.49, -1.48, -1.44], ["Cu", 4.45, -7.4, 1.48], ["Cu", 4.45, -4.47, 1.48], ["Cu", 7.41, -13.35, -4.46], ["Cu", 7.4, -7.42, 4.44], ["Cu", 7.41, -4.43, -4.44], ["Cu", 7.42, -13.38, 1.5], ["Cu", 10.36, -10.38, -1.48], ["Cu", 10.37, -10.4, 4.46], ["Cu", 10.37, -1.46, -1.47], ["Cu", 16.31, -13.35, -1.48], ["Cu", 1.48, -10.38, 1.48], ["Cu", 4.44, -13.35, -7.42], ["Cu", 4.44, -7.41, -10.37], ["Rh", 14.81, -2.96, 5.91], ["Rh", 14.83, -8.9, 8.87], ["Rh", 2.96, -14.83, -5.92], ["Rh", 2.98, -14.81, -2.95], ["Rh", 2.94, -11.85, -5.92], ["Rh", 2.96, -11.87, -2.97], ["Rh", 2.97, -11.89, 0.0], ["Rh", 2.97, -11.9, 2.97], ["Rh", 2.94, -8.91, -8.88], ["Rh", 2.97, -8.89, -5.93], ["Rh", 2.96, -8.9, -2.98], ["Rh", 2.96, -8.91, -0.04], ["Rh", 2.98, -8.92, 2.98], ["Rh", 2.97, -5.92, -8.86], ["Rh", 2.96, -5.93, -5.92], ["Rh", 2.96, -5.94, -2.97], ["Rh", 2.93, -5.94, -0.02], ["Rh", 2.95, -5.92, 2.96], ["Rh", 2.96, -2.98, -5.92], ["Rh", 2.95, -2.98, -2.98], ["Rh", 2.96, -2.96, -0.03], ["Rh", 2.98, 0.01, -0.01], ["Rh", 5.92, -14.86, -5.93], ["Rh", 5.92, -14.84, -2.96], ["Rh", 5.92, -11.84, -5.93], ["Rh", 5.91, -11.86, -2.95], ["Rh", 5.92, -11.86, 0.01], ["Rh", 5.92, -11.87, 2.99], ["Rh", 5.93, -8.88, -8.87], ["Rh", 5.93, -8.89, -5.92], ["Rh", 5.92, -8.9, -2.97], ["Rh", 5.95, -8.92, -0.01], ["Rh", 5.93, -8.93, 2.96], ["Rh", 5.93, -8.93, 5.93], ["Rh", 5.95, -5.9, -8.89], ["Rh", 5.92, -5.95, -5.93], ["Rh", 5.91, -5.96, -2.95], ["Rh", 5.96, -5.93, -0.01], ["Rh", 5.94, -5.92, 2.97], ["Rh", 5.91, -2.96, -5.94], ["Rh", 5.9, -2.97, -2.94], ["Rh", 5.94, -2.94, 0.0], ["Rh", 5.95, -2.94, 2.98], ["Rh", 5.93, 0.0, 0.01], ["Rh", 8.9, -14.84, -2.95], ["Rh", 8.89, -11.83, -5.94], ["Rh", 8.88, -11.87, -2.96], ["Rh", 8.89, -11.86, 0.01], ["Rh", 8.88, -11.85, 2.98], ["Rh", 8.88, -8.9, -5.93], ["Rh", 8.87, -8.89, -2.98], ["Rh", 8.88, -8.88, 0.01], ["Rh", 8.9, -8.88, 2.94], ["Rh", 8.9, -8.88, 5.97], ["Rh", 8.89, -5.92, -8.9], ["Rh", 8.9, -5.94, -5.94], ["Rh", 8.91, -5.95, -2.94], ["Rh", 8.9, -5.93, 0.0], ["Rh", 8.91, -5.91, 2.96], ["Rh", 8.91, -2.96, -5.94], ["Rh", 8.9, -2.99, -2.94], ["Rh", 8.88, -2.98, 0.03], ["Rh", 8.9, -2.95, 2.98], ["Rh", 8.87, 0.0, 0.03], ["Rh", 11.85, -14.83, -2.94], ["Rh", 11.86, -11.84, -5.92], ["Rh", 11.85, -11.89, -2.97], ["Rh", 11.86, -11.88, 0.01], ["Rh", 11.88, -11.86, 2.96], ["Rh", 11.84, -8.89, -5.93], ["Rh", 11.86, -8.89, -2.98], ["Rh", 11.87, -8.89, 0.01], ["Rh", 11.87, -8.87, 2.97], ["Rh", 11.87, -8.87, 5.94], ["Rh", 11.85, -5.92, -8.87], ["Rh", 11.85, -5.93, -5.92], ["Rh", 11.86, -5.93, -2.96], ["Rh", 11.86, -5.93, -0.01], ["Rh", 11.86, -5.93, 2.97], ["Rh", 11.85, -5.93, 5.93], ["Rh", 11.85, -2.96, -5.92], ["Rh", 11.87, -2.98, -2.97], ["Rh", 11.87, -2.98, 0.03], ["Rh", 11.85, -2.96, 2.98], ["Rh", 11.88, 0.0, 0.03], ["Rh", 11.85, 0.0, 2.99], ["Rh", 14.8, -14.85, -2.96], ["Rh", 14.8, -11.85, -2.97], ["Rh", 14.81, -11.85, 0.02], ["Rh", 14.83, -11.88, 2.98], ["Rh", 14.81, -8.9, -5.92], ["Rh", 14.82, -8.9, -2.97], ["Rh", 14.83, -8.9, -0.01], ["Rh", 14.82, -8.92, 2.95], ["Rh", 14.82, -8.92, 5.94], ["Rh", 14.81, -5.93, -5.92], ["Rh", 14.82, -5.93, -2.96], ["Rh", 14.83, -5.93, -0.01], ["Rh", 14.81, -5.92, 2.95], ["Rh", 14.79, -5.93, 5.92], ["Rh", 14.81, -2.97, -5.91], ["Rh", 14.83, -2.96, -2.95], ["Rh", 14.83, -2.97, 0.0], ["Rh", 14.82, -2.97, 2.97], ["Rh", 14.83, -0.01, 0.0], ["Rh", 14.81, -0.02, 2.96]]}, "notes_on_the_results": {"doubts": ["In r²SCAN, PBEsol and LDA a higher range of η moves the value by over 20%."]}, "run_times": ["relaxations with the learned potential PET-MAD, and not DFT, 4 runs (212 atoms): 16 to 36 s each on 4 vCPUs (AMD EPYC, Intel Xeon).", "PBEsol relaxation, in VASP, 4 runs (212 atoms): 643 to 2,818 s each on 32 vCPUs (AMD EPYC).", "r²SCAN single point with optical matrix elements, in VASP, 6 runs (212 atoms): 1,139 to 4,608 s each on 32 vCPUs (AMD EPYC, Intel Xeon).", "PBEsol single point with optical matrix elements, in VASP, 6 runs (212 atoms): 793 to 3,005 s each on 32 vCPUs (AMD EPYC, Intel Xeon).", "LDA single point with optical matrix elements, in VASP, 6 runs (212 atoms): 850 to 2,968 s each on 32 vCPUs (AMD EPYC, Intel Xeon)."]}